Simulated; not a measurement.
{"formula": "AgBr", "space_group": "Fm-3m", "property": "electronic permittivity and Born charges", "method": {"name": "HSE06 perturbation theory, with the ions held, on the structure from r²SCAN", "program": "dft", "known_error": "In our tests of HSE06 on 19 crystals without moments, the electronic permittivity was typically 2% from the measured one, and at worst 35% too low."}, "notes": ["The indices and the reflectance, at normal incidence, hold well below the gap and above the vibrations, and the polarisability is by Clausius and Mossotti's relation.", "The structure's stability wasn't tested in HSE06.", "The remaining notes are on the crystal's structure and ground state.", "r²SCAN puts Cu's and Ag's filled d levels too high, so such a compound's gap is typically 1 to 2 eV too narrow, and can close."], "caution": "Some of these results are doubtful; see the notes after them.", "structure": {"cell": {"a": 5.786}, "sites": [["Ag", "4a", 0, 0, 0], ["Br", "4b", 0.5, 0.5, 0.5]], "relaxed_in": "r²SCAN", "starting_structure": "a measured one from the Crystallography Open Database"}, "values": {"electronic_permittivity": 4.87, "refractive_index": 2.21, "principal_refractive_indices": [2.207, 2.207, 2.207], "birefringence": 0.0, "reflectance_below_the_gap": 0.142, "electronic_polarisability_Å3_per_formula_unit": 6.51, "electronic_permittivity_tensor": [[4.87, 0, 0], [0, 4.87, 0], [0, 0, 4.87]], "born_charges_e": [{"site": "Ag", "mean": 1.51}, {"site": "Br", "mean": -1.51}]}, "measured": ["The measured refractive index is 2.253, for light of 589.3 nm (quoted by Nezamabadi et al., European Journal of Mineralogy, 2025).", "An index that is measured with visible or near-infrared light lies above its long-wavelength limit, and the more so the nearer the light is to the gap.", "Measured: electronic permittivity 4.6 (from n squared).", "Measured: electronic permittivity 4.62 (NaCl type).", "Measured: electronic permittivity 4.68 (low temperature).", "Measured: refractive index 2.205 (at 781 nm).", "Measured: refractive index 2.252 (bromargyrite, at 589 nm).", "Measured: refractive index 2.253 (bromargyrite (halite type), at 589 nm)."], "ground_state": {"method": "r²SCAN", "program": "dft", "energy_above_hull_meV_per_atom": 0, "magnetic_order": "none"}, "notes_on_the_results": {"notes": ["Where the gap without exact exchange is narrow or closed, as it is here, HSE06's electronic permittivity can be far off."]}, "run_times": {"this_property": ["HSE06 single point (2 atoms, 4×4×4 k-mesh): 5 s on 16 vCPUs (Intel Xeon).", "HSE06 DFPT permittivity and Born charges with their ground state (2 atoms, 4×4×4 k-mesh, 4×4×4 k-mesh for the field's response in a reduced basis, 8×8×8 k-mesh for the sum of the electric susceptibility, 3×3×3 k-mesh for the exact exchange in that response): 37 s on 16 vCPUs (Intel Xeon).", "Together these used 11 vCPU-minutes."]}}